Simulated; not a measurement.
{"formula": "ErCl3", "space_group": "C2/m", "property": "relaxed structure and ground state", "method": {"name": "r²SCAN", "program": "VASP 6.6.1", "in_general": "The crystal is relaxed with density functional theory in VASP, a plane-wave PAW code, using r²SCAN, a meta-GGA functional, with spin. DFT starts from a learned potential's guess (PET-MAD or PET-OMat) where that lies near the starting structure, and from the starting structure too where the guess goes far. A few collinear magnetic orders are tried wherever a moment survives, and the relaxation keeps the starting symmetry unless such an order lowers it. All this is at 0 K, for perfectly ordered crystals, without zero-point energy, spin–orbit coupling, a Hubbard U or long-range dispersion forces. VASP gives the energies, forces and stresses, and our own optimiser moves the atoms and the cell, with the stress corrected for the finite cutoff.", "caveats": ["Holding 4f in the core leaves false steps in formation energy. Beyond La's own error against measurement, our sesquioxides in plain r²SCAN are bound too weakly by 0.4 eV for each Pr, 0.2 for Nd and 0.1 for Sm, Gd or Lu, and too strongly by 0.1 for Tb to Er and 0.25 for Tm.", "The steps are smaller in halides and alloys. The energy above competing phases mostly cancels these steps. A frozen 4f shell overstates the lanthanides' contraction. In our r²SCAN tests against measured cells, insulators' volumes were typically 2% too large with Pr or Nd and 1 to 2% too small with Dy to Tm, against 0.5% too large with Y, La or Lu.", "Our PAW files hold the 4f electrons of Er in the core, as those of a trivalent ion, so its 4f moments and levels are left out unless a method treats that shell by name."]}, "notes": ["Er is calculated as trivalent, with its 4f electrons held in the core, so their moment and levels are left out.", "Holding 4f in the core leaves false steps in formation energy. Beyond La's own error against measurement, our sesquioxides in plain r²SCAN are bound too weakly by 0.4 eV for each Pr, 0.2 for Nd and 0.1 for Sm, Gd or Lu, and too strongly by 0.1 for Tb to Er and 0.25 for Tm. The steps are smaller in halides and alloys. The energy above competing phases mostly cancels these steps. A frozen 4f shell overstates the lanthanides' contraction. In our r²SCAN tests against measured cells, insulators' volumes were typically 2% too large with Pr or Nd and 1 to 2% too small with Dy to Tm, against 0.5% too large with Y, La or Lu."], "values": {"volume_Å3_per_atom": 31.06, "density_g_per_cm3": 3.66, "band_gap_eV": 5.51, "least_direct_gap_eV": 5.57, "magnetic_order_without_4f_moments": "none"}, "structure": {"cell": {"a": 6.818, "b": 11.778, "c": 6.573, "beta": 109.69}, "sites": [["Er", "4g", 0, 0.1665, 0], ["Cl", "4i", 0.2087, 0, 0.2396], ["Cl", "8j", 0.2408, 0.1824, 0.7642]], "relaxed_in": "r²SCAN", "starting_structure": "a measured one from the Crystallography Open Database", "before_relaxation": {"space_group": "C2/m", "cell": {"a": 6.804, "b": 11.746, "c": 6.319, "beta": 110.85}, "sites": [["Er", "4g", 0, 0.1662, 0], ["Cl", "4i", 0.2199, 0, 0.2475], ["Cl", "8j", 0.2411, 0.1776, 0.7537]]}}, "measured": ["Measured at an unlisted temperature: a = 6.804 Å, b = 11.746 Å, c = 6.319 Å and β = 110.85° (European Physical Journal B, 2000; COD 6000034). The relaxed volume is 5.3% larger. In the measured cell, the relaxed fractional coordinates put every atom within 0.09 Å of its measured place."], "notes_on_the_results": {"notes": ["Relaxed ErCl₃: space group C2/m, 8 atoms in the primitive cell, 31.06 Å³ per atom, 3.66 g/cm³", "Neighbours: Er has 6 Cl at 2.62 Å [ErCl₆ octahedron, angles 82 to 95°]. Cl1 has 2 Er at 2.62 Å (97° apart). Cl2 has 2 Er at 2.62 Å (98° apart). The shortest Er–Er distance is 3.92 Å.", "The strongest bonds, judged by their lengths, form layers, and the shortest contact between those is Cl–Cl at 3.86 Å.", "DFT ends in this structure both from the starting structure and from a learned potential's guess.", "Formation energy: −2.623 eV per atom, from hcp Er (space group P6_3/mmc; taken without spin, though weak 5d moments would lower it by about 20 meV per atom) and Cl₂ molecules.", "Magnetism: no moments survive from a start with parallel spins. Er's 4f moment is left out, since its 4f electrons are held in the core.", "Band gap (r²SCAN): 5.51 eV, indirect, from a point near k = (0, 0.22, 0) to the zone-boundary point k = (0, 1, 0). The least direct gap is 5.57 eV, at the zone-boundary point k = (0, 1, 0). Here k is in the reciprocal axes of the conventional cell."]}, "run_times": {"this_calculation": ["VASP, r²SCAN single point, 2 runs (8 atoms, 3×3×3 k-mesh, spin-polarised, light settings): 75 s to 1.8 min each on 4 vCPUs (Intel Xeon).", "The learned potential PET-OMat, finite-difference Hessian to precondition DFT's relaxation, 4 runs (8 atoms): 9 to 12 s each on 4 vCPUs (AMD EPYC), summing to 43 s.", "VASP, r²SCAN relaxation, 2 runs (8 atoms): 2.6 min (100 k-points, 3 steps) and 4.6 min (3×3×3 k-mesh, 8 steps) on 16 vCPUs (AMD EPYC).", "VASP, r²SCAN relaxation, 2 runs (8 atoms): 2.9 min (3×3×3 k-mesh, 3 steps) and 4.4 min (20 k-points, 5 steps) on 4 vCPUs (Intel Xeon).", "VASP, r²SCAN single point with band energies (8 atoms, 36 k-points, bands at 113 k-points): 7.5 min on 4 vCPUs (Intel Xeon).", "Together these used 3.2 vCPU-hours."]}}